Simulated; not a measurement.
{"formula": "Cr2MnSi6", "space_group": "C222", "property": "orbital make-up of the electronic states", "method": {"name": "r²SCAN, with Löwdin's projections of the states", "program": "our DFT code", "known_error": "In our tests on 61 crystals, our DFT code and VASP agreed within 0.05 eV on a centre and 1 point on a share nine times in ten, but another choice of orbitals often changes a share by 10 to 60% of itself, and typically moves a centre by 0.1 eV, or by 0.3 for an early metal's d and 0.7 for a metal's p."}, "notes": ["Our DFT code projects the states on free atoms' orbitals, made orthogonal by Löwdin's method, and our own script averages over energy, so counts and shares are approximate.", "A shell's centre is the mean energy of the middle 80% of its filled states, over all its element's atoms, and its marks are the means around their 10% and 90% points. Its count includes its share of the bonds, so a formally empty shell has one too.", "Energies are from the Fermi level, and states are counted down to −12 eV, or −17 for Cr 3d and Si 3p. A shell may have gaps between its marks, so its centre is a mean and needn't be a level. Weight in a distant band can pull a mark far out, and the centre too.", "Densities of states are of both spins, and are converged to about 5%, except beside narrow peaks and in dips. Those at the Fermi level are averaged over about 0.1 eV, so beside a steep edge they take in its tail.", "The rest of the states lies in shells that aren't named, such as most elements' outer s, or in no orbital, as between the atoms. Most metals' empty p shells aren't projected on, so their neighbours' counts and shares take in part of that weight.", "The remaining notes are on the crystal's structure and ground state.", "r²SCAN puts the magnetic metals Cr, Fe and Co too low in energy beside many of their compounds, so one that has been made can seem unstable, most of all where that element is among its competing phases.", "r²SCAN can give a metal moments that are too large, or that the real one lacks, and can choose the wrong order."], "caution": "The crystal's structure or ground state is in some doubt; see the notes after the results.", "structure": {"cell": {"a": 4.339, "b": 7.589, "c": 6.336}, "sites": [["Cr", "4k", 0.25, 0.25, 0.6648], ["Mn", "2a", 0, 0, 0], ["Si", "4g", 0, 0.3333, 0], ["Si", "8l", 0.2497, 0.0837, 0.3337]], "relaxed_in": "r²SCAN", "starting_structure": "a calculated one from the Alexandria database"}, "values": {"filled_shells": {"Cr 3d": {"electrons_per_atom": 5.6, "centre_eV": -2.6, "lower_mark_eV": -6.5, "upper_mark_eV": -0.8}, "Mn 3d": {"electrons_per_atom": 6.2, "centre_eV": -2.56, "lower_mark_eV": -5.4, "upper_mark_eV": -0.7}, "Si 3p": {"electrons_per_atom": 2.7, "centre_eV": -5.83, "lower_mark_eV": -11.4, "upper_mark_eV": -2.4}}, "states_at_the_fermi_level_per_eV_per_atom": 0.27, "mean_states_per_eV_per_atom_in_ranges_from_the_fermi_level": {"−1.5 to 0 eV": 0.41, "−0.3 to 0 eV": 0.31, "0 to 0.3 eV": 0.24, "0 to 1.5 eV": 0.57}, "shares_at_the_fermi_level_percent": {"Cr 3d": 50, "Mn 3d": 28, "Si 3p": 16, "the rest": 7}, "states_at_the_fermi_level_per_eV_per_atom_of_its_element": {"Cr 3d": 0.61, "Mn 3d": 0.67, "Si 3p": 0.063}}, "ground_state": {"method": "r²SCAN", "program": "our DFT code", "energy_above_hull_meV_per_atom": 69, "magnetic_order": "antiferromagnetic", "kind_of_order_is_decided_in_this_method": false}, "notes_on_the_results": {"notes": ["Within 1.5 eV of the Fermi level the density of states, per eV and atom and averaged over about 0.1 eV, is highest (0.94) at +1.00 eV. Within 1.5 eV of the Fermi level it is lowest (0.12) at −0.40 eV.", "The remaining notes are on the crystal's structure and ground state.", "The magnetic order is undecided, since the lowest states are too close to rank with confidence.", "In its magnetic order, a distortion shifts atoms by up to 0.02 Å, which is averaged out in the structure that is given."]}, "run_times": {"this_property": ["Our DFT code, r²SCAN single point with density of states (18 atoms, 9×9×9 k-mesh, 16×16×16 k-mesh for the density of states, spin-polarised): 4.9 min on 16 vCPUs (AMD EPYC)."]}}